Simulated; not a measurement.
{"property": "how strain changes a point defect's energies", "host": "bcc W", "formula": "W", "defect": "Pt on a site of W", "symbol": "Pt_W", "method": "Plane-wave PAW DFT, in a supercell of 128 sites with 6×6×6 k-points, Methfessel–Paxton smearing of 0.2 eV and the defect's own symmetry, at 0 K and without vibrations, dispersion or spin–orbit coupling. It started on that site and was rattled and relaxed, and no other site was searched. PBEsol relaxed the atoms to 0.005 eV/Å without strain, and to 0.01 at each strain of the series. r²SCAN and RPBE each moved the atoms again, without strain. Each method has its own lattice and elastic constants, and its cutoff's middle is 390 eV in PBEsol, 570 eV in r²SCAN and 390 eV in RPBE. Each relaxed cell was searched for lower electronic states of that symmetry. A strained one starts from the unstrained structure and magnetic order, so another form may come lower under strain. Dipoles come from the stress less the perfect supercell's, averaged over the defect's own symmetry.", "known_error": "On about 4×4×4 k-points the main method (PBEsol, or RPBE in Fe, Co and Ni) missed 63 measured volumes of solutes and vacancies in elemental metals by just over 25% of their mean size on average, with every clear sign right, which narrowly fails a mark that was set beforehand. It was worst in iron and for both vacancies that were checked, whose contractions came out about twice the measured ones. No compound was checked. The series' departures from straight lines depend on the k-mesh, and are unsure.", "definitions": "Strain and stress are positive in tension. The conventional cell's a lies along x and its b in the plane of x and y, and tensors are listed as xx, yy, zz, yz, xz and xy. The elastic dipole is minus the formation energy's slope in the strain, with the atoms' chemical potentials fixed. The relaxation volume is that energy's slope in the pressure, where 1 Å³ is 6.24 meV/GPa. It's the crystal's change of volume at a fixed number of sites. An atom's listed neighbours are only its nearest, and may leave out bonds that are over about a tenth longer. Under biaxial strain the crystal is a film on the named plane with a free face, and under uniaxial stress a bar along the named direction with free sides, both by linear elasticity.", "notes": [], "host_crystal": {"space_group": "Im-3m", "a_b_c_Å": {"PBEsol": [3.154, 3.154, 3.154], "r²SCAN": [3.169, 3.169, 3.169], "RPBE": [3.197, 3.197, 3.197]}, "volume_per_atom_Å3": {"PBEsol": 15.69, "r²SCAN": 15.91, "RPBE": 16.34}, "bulk_modulus_GPa": {"PBEsol": 322, "r²SCAN": 319, "RPBE": 293}, "elastic_constants_in_PBEsol_GPa": {"C11": 549, "C12": 209, "C44": 149}}, "structure_in_PBEsol": {"point_group_within_0.04_Å": "m-3m", "in_words": "One Pt has 8 W at 2.77 Å, and lies on a site of W, which in the perfect crystal has 8 neighbours at a mean 2.73 Å.", "nearest_atoms_Å": ["Pt 0.00 0.00 0.00", "W 1.60 1.60 -1.60", "W -1.60 -1.60 1.60", "W -1.60 -1.60 -1.60", "W -1.60 1.60 -1.60", "W 1.60 1.60 1.60", "W 1.60 -1.60 -1.60", "W 1.60 -1.60 1.60", "W -1.60 1.60 1.60"]}, "Bader_charges_and_volumes_in_PBEsol": "Pt -1.17 e and 18.2 Å³", "elastic_dipole_eV": {"PBEsol": [-0.5, -0.5, -0.5, 0.0, 0.0, 0.0], "r²SCAN": [-0.5, -0.5, -0.5, 0.0, 0.0, 0.0], "RPBE": [0.0, 0.0, 0.0, 0.0, 0.0, 0.0]}, "relaxation_volume_Å3": {"PBEsol": -0.3, "r²SCAN": -0.2, "RPBE": 0.0}, "slopes_of_the_formation_energy": {"meV_per_%_of_biaxial_strain": {"(1 1 0)": {"PBEsol": 6, "r²SCAN": 5, "RPBE": 0}}, "meV_per_%_of_strain_under_uniaxial_stress": {"[1 0 0]": {"PBEsol": 2, "r²SCAN": 2, "RPBE": 0}}}, "agreement_of_the_methods": "Each of the defect's volumes and slopes has 3 methods. All are close to zero in every method.", "series_in_PBEsol": {"hydrostatic_pressure": {"volume_change_%": [-1.5, 0.0, 1.5], "pressure_GPa": [5.0, 0.0, -4.67], "defect": {"change_in_formation_energy_meV": [-10, 0, 7], "mean_distance_from_Pt_to_its_8_nearest_W_Å": [2.759, 2.773, 2.787]}}, "biaxial_strain_on_(1 1 0)": {"strain_%": [-2.0, -1.0, 0.0, 1.0, 2.0], "stress_GPa": [-12.59, -5.97, 0.0, 5.35, 10.14], "volume_change_per_unit_strain": 1.17, "defect": {"change_in_formation_energy_meV": [-38, -14, 0, 0, -11], "mean_distance_from_Pt_to_its_8_nearest_W_Å": [2.751, 2.762, 2.773, 2.785, 2.796]}}, "uniaxial_stress_along_[1 0 0]": {"strain_%": [-1.0, 0.0, 1.0], "stress_GPa": [-4.45, 0.0, 4.21], "volume_change_per_unit_strain": 0.45, "defect": {"change_in_formation_energy_meV": [-15, 0, -10], "mean_distance_from_Pt_to_its_8_nearest_W_Å": [2.769, 2.773, 2.778]}}}, "run_times": ["PBEsol relaxation, in the DFT code (128 atoms): 47 s on 32 vCPUs (AMD EPYC).", "PBEsol relaxation and search for lower states of the perfect supercell, in the DFT code (128 atoms): 66 s on 32 vCPUs (AMD EPYC).", "PBEsol relaxation and search for lower states, in the DFT code (128 atoms): 430 s on 32 vCPUs (Intel Xeon).", "PBEsol relaxations and searches for lower states under strain of the perfect supercell, in the DFT code, 3 runs (128 atoms): 230 to 774 s each on 32 vCPUs (AMD EPYC).", "PBEsol relaxations and searches for lower states under strain, in the DFT code, 3 runs (128 atoms): 1,228 to 6,831 s each on 32 vCPUs (AMD EPYC, Intel Xeon).", "r²SCAN relaxation and search for lower states of the perfect supercell, in the DFT code (128 atoms): 233 s on 32 vCPUs (AMD EPYC).", "r²SCAN relaxation and search for lower states, in the DFT code (128 atoms): 856 s on 32 vCPUs (AMD EPYC).", "RPBE relaxation and search for lower states of the perfect supercell, in the DFT code (128 atoms): 68 s on 32 vCPUs (AMD EPYC).", "RPBE relaxation and search for lower states, in the DFT code (128 atoms): 505 s on 32 vCPUs (AMD EPYC 9755)."]}